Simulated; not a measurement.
{"formula": "WB2", "space_group": "R-3m", "property": "plasma frequency and Fermi velocity", "method": {"name": "r²SCAN", "program": "The DFT code and BoltzTraP2 26.3.1", "known_error": "In our tests on 28 metals, its plasma frequencies missed the measured ones by 13% in the median and were mostly too high, most of all in the magnets Fe and FeSn, at 1.7 and 2.6 times the measured."}, "notes": ["BoltzTraP2 interpolated the bands from 438 irreducible k-points. The sums over the Fermi surface are at 300 K, without spin–orbit coupling. The plasma frequency is Drude's, unscreened. All electrons are taken to have one mean free path λ, which isn't calculated. Correlations that make electrons heavier are left out."], "structure": {"cell": {"a": 3.009, "c": 20.951}, "sites": [["W", "6c", 0, 0, 0.0761], ["B", "6c", 0, 0, 0.1818], ["B", "6c", 0, 0, 0.332]], "relaxed_in": "r²SCAN", "starting_structure": "a calculated one from the Alexandria database"}, "values": {"plasma_frequency_eV": 6.8, "rms_fermi_velocity_1e5_m_per_s": 7.31, "resistivity_times_mean_free_path_1e-16_ohm_m2": 8.29, "lowest_plasma_frequency_eV": 6.11, "highest_plasma_frequency_eV": 8.0, "resistivity_times_mean_free_path_along_best_axis_1e-16_ohm_m2": 6.56, "resistivity_times_mean_free_path_along_worst_axis_1e-16_ohm_m2": 9.55}, "ground_state": {"method": "r²SCAN", "program": "dft", "energy_above_hull_meV_per_atom": 28, "magnetic_order": "none"}, "notes_on_the_results": {"notes": ["The plasma frequency is 6.11 eV in the ab plane and 8.00 along c, with a root mean square of 6.80. On their own k-mesh, these sums have 0.30 states per eV and atom at the Fermi level.", "The resistivity times λ is 9.55 × 10⁻¹⁶ Ω m² in the ab plane and 6.56 along c, with a harmonic mean of 8.29.", "The remaining notes are on the crystal's structure and ground state.", "The crystal lies 28 meV per atom above another structure of this formula, one from our own calculations in space group P6_3/mmc."]}, "run_times": {"this_property": ["r²SCAN single point with band energies, 3 runs (6 atoms, 1,024 k-points): from 8 s (bands at 144 k-points) to 10 s (bands at 320 k-points) on 4 vCPUs (AMD EPYC), summing to 28 s.", "BoltzTraP2, band interpolation and Boltzmann transport, 2 runs (6 atoms, 3 bands): 8 s (144 irreducible k-points) and 13 s (438 irreducible k-points) on 4 vCPUs (AMD EPYC).", "Together these used 3.3 vCPU-minutes."]}}